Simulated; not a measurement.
{"conductor": "Mo3Si (A15)", "space_group": "Pm-3n (223)", "shape": "a free-standing (110) film with both faces ending in Si", "atoms_in_the_bare_cut's_repeat": "Mo12Si6", "nominal_thickness_nm_at_r²SCAN's_lattice": 0.78, "series": ["The (110) films of Mo3Si (A15) with both faces ending in Si", "Conductors' bare films of about 0.7 nm in thickness"], "about": "The ballistic conductance counts the channels that are open along the current, with the atoms at rest. It's the most that this perfect periodic structure could pass, with ideal contacts, and isn't a resistivity: a real line conducts far less once it's longer than a mean free path, and roughness can scatter its surface's states most.", "method": "Plane-wave PAW DFT in VASP, in r²SCAN, PBEsol, RPBE and PBEsol+SOC, at 450 eV, with the datasets Si and Mo_pv, about 15 Å of vacuum and no dipole correction. The structure is r²SCAN's, and in PBEsol and RPBE it's scaled evenly to that method's own bulk volume, without being relaxed again. PBEsol+SOC adds spin–orbit coupling to PBEsol's converged potential, without further self-consistency. The self-consistent run, which gives the work function, has a Gaussian smearing of 0.06 eV, and k-points that span 60 Å or more. In its fixed potential we took the bands and their slopes at 70 k-points in r²SCAN. Our own script then continued each level linearly across its cell of that mesh, found the chemical potential at 300 K, and averaged the number of open channels over the electrons' energies. The bulk's values are calculated likewise, along the same direction. The nominal thickness is that of a layer that holds the conductor's atoms at the bulk's mean volume for an atom. The excess energy is at 0 K, over as much of the bulk crystal as its atoms make, with the rest as diamond Si. That is a lower bound, as the conductor may form a richer compound before it can stand beside that element. 1 fΩ m² is 10⁻¹⁵ Ω m², and one quantum is 77.5 µS.", "structure_found_by": "It's a flat cut through the crystal. It keeps r²SCAN's bulk lattice along its plane, in the shortest repeat. PBEsol relaxed all its atoms, both as cut and from a shaken start with no symmetry. The shaken one ended no lower, to within 7 meV, so r²SCAN then relaxed the other. Longer repeats and other packings weren't searched, so it needn't be the lowest form, and a real film might reconstruct or break up. r²SCAN's relaxation has 0.1 eV of smearing, and k-points that span 40 Å or more. With those it also tried a start with parallel moments and one with mixed signs. No moment of 0.1 μB stayed that lowers the cell by 3 meV, so the final runs start with no spin.", "tests": "Our sums gave free electrons' exact conductance within 1% in one, two and three dimensions, but they can miscount at a node or a small gap, usually upwards, unless the mesh there is very fine. Several metals' bulk conductances are within about 1% of those that a second code, our DFT code, gave by another method, and CoSi's and CuAl2's within 3%. A finer mesh moved most tested bulks' by at most about 1%. In seven films, of Cu, Ru, Mo, NiAl, MoP, CoSi and NbAs, a cutoff of 600 eV, 5 Å more vacuum, denser k-points or a finer mesh for the bands moved r²SCAN's conductance by at most 1.1%, its excess energy by 0.4% and its work function by 0.03 eV (0.7%). ", "lab_check": "The conductance hasn't been checked against measurements. The work functions missed our check, on 24 clean faces of ten elements, in films of 1.5 nm or more, against Derry, Kern and Worth's recommended values (as arXiv:1902.07811 quotes them). On average r²SCAN's were 0.28 eV (5.9%) off, PBEsol's 0.20 eV (4.2%) and RPBE's 0.41 eV (8.7%), mostly too low, where our mark was 5%. Their changes between faces were 38 to 43% off, against a mark of 35%, though about 89% had the right sign.", "results": {"r²SCAN": {"ballistic_conductance_along": {"[001]": {"in_quanta_of_2e2_over_h_per_nm_of_width": 5.29, "per_area_of_the_cross_section_per_fOhm_m2": 0.527, "the_bulk's_per_fOhm_m2": 0.826, "over_the_bulk's": 0.639, "quanta_with_the_chemical_potential_shifted_by_eV": {"-0.2": 4.0, "-0.1": 5.1, "+0.1": 5.21, "+0.2": 5.98}}, "[1-10]": {"in_quanta_of_2e2_over_h_per_nm_of_width": 5.04, "per_area_of_the_cross_section_per_fOhm_m2": 0.502, "the_bulk's_per_fOhm_m2": 0.781, "over_the_bulk's": 0.642, "quanta_with_the_chemical_potential_shifted_by_eV": {"-0.2": 5.04, "-0.1": 5.54, "+0.1": 3.88, "+0.2": 4.25}}}, "density_of_states_at_the_chemical_potential_per_eV_and_atom_of_the_conductor": 0.559, "the_bulk's_density_of_states": 0.44, "work_function_eV": 4.57, "excess_energy_eV_per_atom": 0.395, "excess_energy_per_nominal_surface_J_m2": 1.68}, "PBEsol": {"lengths_scaled_by": 0.9942, "ballistic_conductance_along": {"[001]": {"in_quanta_of_2e2_over_h_per_nm_of_width": 5.49, "per_area_of_the_cross_section_per_fOhm_m2": 0.55, "the_bulk's_per_fOhm_m2": 0.81, "over_the_bulk's": 0.678, "quanta_with_the_chemical_potential_shifted_by_eV": {"-0.2": 3.9, "-0.1": 5.24, "+0.1": 5.82, "+0.2": 6.39}}, "[1-10]": {"in_quanta_of_2e2_over_h_per_nm_of_width": 5.22, "per_area_of_the_cross_section_per_fOhm_m2": 0.523, "the_bulk's_per_fOhm_m2": 0.771, "over_the_bulk's": 0.678, "quanta_with_the_chemical_potential_shifted_by_eV": {"-0.2": 4.78, "-0.1": 5.75, "+0.1": 4.78, "+0.2": 5.13}}}, "density_of_states_at_the_chemical_potential_per_eV_and_atom_of_the_conductor": 0.589, "the_bulk's_density_of_states": 0.448, "work_function_eV": 4.57, "excess_energy_eV_per_atom": 0.42, "excess_energy_per_nominal_surface_J_m2": 1.81}, "RPBE": {"lengths_scaled_by": 1.0074, "ballistic_conductance_along": {"[001]": {"in_quanta_of_2e2_over_h_per_nm_of_width": 5.31, "per_area_of_the_cross_section_per_fOhm_m2": 0.525, "the_bulk's_per_fOhm_m2": 0.804, "over_the_bulk's": 0.653, "quanta_with_the_chemical_potential_shifted_by_eV": {"-0.2": 4.06, "-0.1": 5.03, "+0.1": 5.43, "+0.2": 6.21}}, "[1-10]": {"in_quanta_of_2e2_over_h_per_nm_of_width": 5.03, "per_area_of_the_cross_section_per_fOhm_m2": 0.498, "the_bulk's_per_fOhm_m2": 0.764, "over_the_bulk's": 0.652, "quanta_with_the_chemical_potential_shifted_by_eV": {"-0.2": 4.85, "-0.1": 5.54, "+0.1": 4.22, "+0.2": 4.75}}}, "density_of_states_at_the_chemical_potential_per_eV_and_atom_of_the_conductor": 0.611, "the_bulk's_density_of_states": 0.475, "work_function_eV": 4.43, "excess_energy_eV_per_atom": 0.34, "excess_energy_per_nominal_surface_J_m2": 1.43}, "PBEsol+SOC": {"lengths_scaled_by": 0.9942, "ballistic_conductance_along": {"[001]": {"in_quanta_of_2e2_over_h_per_nm_of_width": 5.06, "per_area_of_the_cross_section_per_fOhm_m2": 0.507, "the_bulk's_per_fOhm_m2": 0.805, "over_the_bulk's": 0.63, "quanta_with_the_chemical_potential_shifted_by_eV": {"-0.2": 3.74, "-0.1": 5.0, "+0.1": 5.57, "+0.2": 6.22}}, "[1-10]": {"in_quanta_of_2e2_over_h_per_nm_of_width": 4.95, "per_area_of_the_cross_section_per_fOhm_m2": 0.496, "the_bulk's_per_fOhm_m2": 0.763, "over_the_bulk's": 0.651, "quanta_with_the_chemical_potential_shifted_by_eV": {"-0.2": 4.66, "-0.1": 5.66, "+0.1": 4.61, "+0.2": 4.89}}}, "density_of_states_at_the_chemical_potential_per_eV_and_atom_of_the_conductor": 0.569, "the_bulk's_density_of_states": 0.446}}, "agreement_on_the_conductance_per_area": {"[001]": {"range_across_methods_as_percent_of_their_mean": 8, "it_is": "below the bulk's in every method"}, "[1-10]": {"range_across_methods_as_percent_of_their_mean": 5, "it_is": "below the bulk's in every method"}}, "inside_the_film": {"about": "In r²SCAN. The shares of the conductance along [001] weigh each state by its projections on the atoms' spheres, which favour d orbitals.", "layers": 9, "spacings_of_the_top_layers_in_the_bulk_and_here_A": [[0.864, 0.557], [0.864, 0.921], [0.864, 0.882]], "percent_of_the_conductance_by_layer_from_the_top": [["Si2", 2.4], ["Mo2", 18.6], ["Mo2", 16.7], ["Mo2", 11.7], ["Si2", 1.1], ["Mo2", 11.7], ["Mo2", 16.7], ["Mo2", 18.6], ["Si2", 2.4]]}, "structure_in_r²SCAN": {"repeat_A": [[4.8891, 0.0, 0.0], [0.0, 6.9142, 0.0]], "currents'_directions": {"[001]": [1.0, 0.0, 0.0], "[1-10]": [0.0, 1.0, 0.0]}, "atoms_A": [["Si", 4.889, 3.566, 7.742], ["Si", 2.445, -0.109, 7.742], ["Mo", 2.445, 4.239, 8.3], ["Mo", 4.889, 6.132, 8.3], ["Mo", 3.667, 1.729, 9.221], ["Mo", 6.111, 1.729, 9.221], ["Mo", 2.445, 5.959, 10.103], ["Mo", 4.889, 4.412, 10.103], ["Si", 4.889, 0.0, 10.95], ["Si", 2.445, 3.457, 10.95], ["Mo", 2.445, 0.955, 11.797], ["Mo", 4.889, 2.502, 11.797], ["Mo", 3.667, 5.186, 12.679], ["Mo", 6.111, 5.186, 12.679], ["Mo", 2.445, 2.675, 13.6], ["Mo", 4.889, 0.782, 13.6], ["Si", 4.889, 3.348, 14.158], ["Si", 2.445, 0.109, 14.158]]}, "run_times": ["r²SCAN relaxation of a bulk crystal, in VASP, 4 runs (2 to 8 atoms): 14 to 105 s each on 16 vCPUs (AMD EPYC, Intel Xeon).", "r²SCAN bands of a bulk crystal, in VASP (8 atoms): 217 s on 32 vCPUs (Intel Xeon).", "PBEsol relaxation of a bulk crystal, in VASP, 4 runs (2 to 8 atoms): 5 to 57 s each on 16 vCPUs (AMD EPYC, Intel Xeon).", "PBEsol bands of a bulk crystal, in VASP (8 atoms): 180 s on 32 vCPUs (AMD EPYC).", "RPBE relaxation of a bulk crystal, in VASP, 4 runs (2 to 8 atoms): 10 to 67 s each on 16 vCPUs (AMD EPYC, Intel Xeon).", "RPBE bands of a bulk crystal, in VASP (8 atoms): 150 s on 32 vCPUs (AMD EPYC).", "PBEsol bands with spin–orbit coupling of a bulk crystal, in VASP (8 atoms): 660 s on 32 vCPUs (AMD EPYC).", "PBEsol relaxation of a film, in VASP, 2 runs (18 atoms): 401 to 647 s each on 32 vCPUs (AMD EPYC).", "r²SCAN relaxation of a film, in VASP (18 atoms): 447 s on 32 vCPUs (AMD EPYC).", "r²SCAN single point of a film, in VASP, 2 runs (18 atoms): 501 to 979 s each on 32 vCPUs (AMD EPYC).", "r²SCAN bands of a film, in VASP (18 atoms): 1,547 s on 32 vCPUs (Intel Xeon).", "r²SCAN single point of a bulk crystal, in VASP, 2 runs (2 to 8 atoms): 27 to 299 s each on 16 vCPUs (AMD EPYC, Intel Xeon).", "PBEsol bands of a film, in VASP (18 atoms): 648 s on 32 vCPUs (AMD EPYC).", "PBEsol single point of a bulk crystal, in VASP, 2 runs (2 to 8 atoms): 9 to 128 s each on 16 vCPUs (Intel Xeon).", "RPBE bands of a film, in VASP (18 atoms): 704 s on 32 vCPUs (AMD EPYC).", "RPBE single point of a bulk crystal, in VASP, 2 runs (2 to 8 atoms): 9 to 154 s each on 16 vCPUs (AMD EPYC, Intel Xeon).", "PBEsol bands with spin–orbit coupling of a film, in VASP (18 atoms): 2,676 s on 32 vCPUs (AMD EPYC)."]}